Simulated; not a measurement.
{"material": "Ti₃SiC₂ on Si(110)", "family": "metallic compounds on silicon and germanium", "design": {"semiconductor": "Si", "face": "(110)", "contact": "Ti3SiC2"}, "name": "Ti₃SiC₂ on Si(110)", "semiconductor": "Si", "semiconductor_face": "(110)", "contact": "Ti3SiC2", "contact_structure": "MAX phase", "contact_space_group": "P6_3/mmc", "spin": "none, so any magnetic order is left out", "terminating_element": null, "segregated_element": null, "method": "Periodic cells of alternating semiconductor and contact, each with two interfaces and its own orientation of the contact, which takes the strain. The learned potential PET-MAD chose each cell's endings and arrangement. Our DFT code then relaxed all but the semiconductor's middle in r²SCAN (PAW, 480 eV). A barrier joins r²SCAN's Fermi level to the bulk's HSE06 band edges through the electrostatic potential in that middle, with spin–orbit coupling in the valence edge. It and the interface energy are means of the cell's two interfaces. The interface energy is against the bulk semiconductor and the strained contact, whose strain energy is the learned potential's, at the chemical potentials given, which are in the middle of any range that is left free, and against the pure element for any added atoms. That with no reservoir has each cell at the potentials that favour it least, of those that the two crystals allow. A relaxation has settled once its forces are under 0.12 eV/Å and the next step promises under 0.03 eV, or once they are under 0.35 eV/Å and two steps have gained under 0.03 eV.", "check_against_measurements": {"summary": "This method failed its comparison with measurements on such contacts. Against published barriers of 12 compound contacts on Si and Ge, half of them sputtered nitrides and most with one reading, it was 0.30 eV off (root mean square). The difference between two contacts was 0.36 eV off, which is worse than the 0.26 eV of predicting none, and had the right sign in only 7 of 18 pairs that differ by 0.2 eV or more. Three of the nitrides, including the worst miss, had an amorphous layer at the interface, which the calculation lacks, but it fails without them too. SiGe and interface energies are unchecked. So these values are this method's, and aren't known to be a real contact's.", "properties": {}}, "notes": ["with one cell, the barrier is that of the arrangement found, and another search could give a different one", "every interface is clean and at 0 K; the search lets the outer 3 to 4 Å of each crystal mix, which for a reactive metal can take up most or all of the contact, as that may be only 11 Å thick", "the search is short and can miss the lowest arrangement, and the barriers have no image lowering or band bending", "the k-mesh is shifted to leave out the zone's centre, so states at a band's very edge aren't sampled; a negative barrier means that the Fermi level lies in the band, and its size is rough", "VASP supplied the band edges' small steps from the k-mesh to the true extrema, and the spin–orbit shift"], "electron_barrier_eV": 0.44, "hole_barrier_eV": 0.68, "hse06_band_gap_eV": 1.12, "interface_energy_J_per_m2": 0.89, "interface_energy_with_no_reservoir_J_per_m2": 1.82, "values_are": "means over the cells", "cells_without_a_result": 0, "barrier_standard_error_eV": 0.14, "barrier_standard_error_is": "from the 0.14 eV by which such a contact's cells usually scatter", "chemical_potentials_against_the_elements_eV": {"Si": 0.0, "Ti": -0.97, "C": -1.46}, "cells": [{"contact_face": "(0001)", "contact_strains_percent": [2.4, 0.3], "area_angstrom2": 83.7, "formula": "C40Si124Ti70", "electron_barrier_eV": 0.44, "hole_barrier_eV": 0.68, "interface_energy_J_per_m2": 0.89, "k_mesh": [6, 2, 1], "largest_force_eV_per_angstrom": 0.043, "relaxation_settled": true, "thickest_mixed_layer_angstrom": 0.0, "contact_atoms": 130, "contact_atoms_over_3.6_angstrom_from_the_semiconductors": 95, "structure_from_the_learned_potential": {"lattice_angstrom": [[0.0, 5.44, 0.0], [-15.386, 0.0, 0.0], [-5.414, 0.24, 44.814]], "species": ["Ti", "Ti", "Ti", "Ti", "Ti", "Ti", "Ti", "Ti", "Ti", "Ti", "C", "C", "C", "C", "C", "C", "C", "C", "C", "C", "Ti", "Ti", "Ti", "Ti", "Ti", "Ti", "Ti", "Ti", "Ti", "Ti", "Si", "Si", "Si", "Si", "Si", "Si", "Si", "Si", "Si", "Si", "Si", "Si", "Si", "Si", "Si", "Si", "Si", "Si", "Si", "Si", "Si", "Si", "Si", "Si", "Si", "Si", "Si", "Si", "Si", "Si", "Si", "Si", "Si", "Si", "Si", "Si", "Si", "Si", "Si", "Si", "Si", "Si", "Si", "Si", "Si", "Si", "Si", "Si", "Si", "Si", "Si", "Si", "Si", "Si", "Si", "Si", "Si", "Si", "Si", "Si", "Si", "Si", "Si", "Si", "Si", "Si", "Si", "Si", "Si", "Si", "Si", "Si", "Si", "Si", "Si", "Si", "Si", "Si", "Si", "Si", "Si", "Si", "Si", "Si", "Si", "Si", "Si", "Si", "Si", "Si", "Si", "Si", "Si", "Si", "Si", "Si", "Si", "Si", "Si", "Si", "Si", "Si", "Si", "Si", "Ti", "Ti", "Ti", "Ti", "Ti", "Ti", "Ti", "Ti", "Ti", "Ti", "C", "C", "C", "C", "C", "C", "C", "C", "C", "C", "Ti", "Ti", "Ti", "Ti", "Ti", "Ti", "Ti", "Ti", "Ti", "Ti", "Si", "Si", "Si", "Si", "Si", "Si", "Si", "Si", "Si", "Si", "Ti", "Ti", "Ti", "Ti", "Ti", "Ti", "Ti", "Ti", "Ti", "Ti", "C", "C", "C", "C", "C", "C", "C", "C", "C", "C", "Ti", "Ti", "Ti", "Ti", "Ti", "Ti", "Ti", "Ti", "Ti", "Ti", "C", "C", "C", "C", "C", "C", "C", "C", "C", "C", "Ti", "Ti", "Ti", "Ti", "Ti", "Ti", "Ti", "Ti", "Ti", "Ti", "Si", "Si", "Si", "Si", "Si", "Si", "Si", "Si", "Si", "Si"], "cartesian_positions_angstrom": [[-9.997, 5.176, -16.057], [-13.05, 5.176, -16.058], [-14.604, 2.43, -16.044], [-8.444, 2.429, -16.042], [-11.523, 2.447, -16.033], [-0.774, 5.159, -16.068], [-6.89, 5.158, -16.064], [-2.31, 2.402, -15.988], [-5.356, 2.4, -15.987], [-3.833, 5.13, -15.968], [-14.603, 4.277, -14.94], [-8.448, 4.276, -14.936], [-11.525, 4.254, -14.915], [-9.997, 1.548, -14.9], [-13.052, 1.549, -14.901], [-2.294, 4.242, -14.836], [-5.372, 4.241, -14.834], [-0.747, 1.485, -14.847], [-6.918, 1.484, -14.845], [-3.833, 1.472, -14.772], [-0.735, 3.33, -13.819], [-6.933, 3.33, -13.815], [-9.962, 3.397, -13.754], [-13.09, 3.396, -13.755], [-14.566, 0.615, -13.734], [-8.486, 0.616, -13.732], [-3.834, 3.274, -13.686], [-11.527, 0.616, -13.687], [-5.405, 0.602, -13.634], [-2.26, 0.603, -13.636], [-0.26, 4.582, -11.762], [-7.4, 4.582, -11.758], [-10.296, 1.958, -11.684], [-12.769, 1.955, -11.682], [-11.53, 4.072, -11.659], [-5.629, 2.834, -11.641], [-2.035, 2.836, -11.64], [-3.83, 4.526, -11.535], [-0.037, 0.07, -9.64], [-7.639, 0.071, -9.64], [-1.914, 1.529, -9.644], [-5.761, 1.53, -9.644], [-9.677, 1.211, -9.578], [-13.384, 1.209, -9.575], [-11.531, 5.193, -9.547], [-3.838, 0.187, -9.52], [-13.473, 2.665, -7.711], [-9.594, 2.664, -7.711], [-15.374, 4.095, -7.729], [-7.691, 4.095, -7.73], [-3.839, 4.16, -7.667], [-1.926, 2.795, -7.676], [-5.754, 2.795, -7.676], [-11.533, 3.954, -7.613], [-13.469, 1.343, -5.763], [-9.601, 1.342, -5.763], [-5.773, 1.381, -5.779], [-1.912, 1.382, -5.779], [-11.536, -0.014, -5.772], [-7.688, -0.007, -5.779], [-3.843, 0.041, -5.74], [0.002, -0.006, -5.778], [-11.539, 4.08, -3.846], [-7.693, 4.08, -3.846], [-3.846, 4.08, -3.846], [0.0, 4.08, -3.846], [-9.616, 2.72, -3.846], [-5.77, 2.72, -3.846], [-1.923, 2.72, -3.846], [-13.462, 2.72, -3.846], [-9.616, 1.36, -1.923], [-5.77, 1.36, -1.923], [-1.923, 1.36, -1.923], [-13.462, 1.36, -1.923], [-7.693, 0.0, -1.923], [-3.846, 0.0, -1.923], [0.0, 0.0, -1.923], [-11.539, 0.0, -1.923], [-7.693, 4.08, 0.0], [-3.846, 4.08, 0.0], [0.0, 4.08, 0.0], [-11.539, 4.08, 0.0], [-5.77, 2.72, 0.0], [-1.923, 2.72, 0.0], [-13.462, 2.72, 0.0], [-9.616, 2.72, 0.0], [-5.77, 1.36, 1.923], [-1.923, 1.36, 1.923], [-13.462, 1.36, 1.923], [-9.616, 1.36, 1.923], [-3.846, 0.0, 1.923], [0.0, 0.0, 1.923], [-11.539, 0.0, 1.923], [-7.693, 0.0, 1.923], [-3.846, 4.08, 3.846], [0.0, 4.08, 3.846], [-11.539, 4.08, 3.846], [-7.693, 4.08, 3.846], [-1.923, 2.72, 3.846], [-13.462, 2.72, 3.846], [-9.616, 2.72, 3.846], [-5.77, 2.72, 3.846], [-1.92, 1.369, 5.79], [-13.472, 1.368, 5.788], [-9.63, 1.34, 5.745], [-5.762, 1.34, 5.745], [-0.004, -0.002, 5.773], [-11.556, -0.005, 5.776], [-7.697, -0.004, 5.764], [-3.838, -0.005, 5.777], [-7.699, 4.018, 7.644], [-5.765, 2.702, 7.652], [-9.634, 2.701, 7.652], [-15.392, 4.094, 7.709], [-11.549, 4.083, 7.711], [-3.849, 4.084, 7.713], [-13.459, 2.732, 7.728], [-1.94, 2.732, 7.731], [-9.592, 1.262, 9.506], [-5.812, 1.264, 9.507], [-0.009, 0.136, 9.553], [-7.702, 5.315, 9.585], [-3.868, 5.42, 9.669], [-11.536, 5.417, 9.668], [-13.436, 1.432, 9.709], [-1.967, 1.435, 9.716], [-15.376, 4.475, 11.548], [-9.522, 2.369, 11.519], [-5.882, 2.372, 11.52], [-7.704, 4.041, 11.583], [-11.296, 4.127, 11.64], [-4.111, 4.133, 11.641], [-13.508, 2.728, 11.704], [-1.894, 2.735, 11.712], [-7.706, 0.882, 13.571], [-10.815, 0.844, 13.668], [-4.597, 0.841, 13.667], [-9.303, 3.619, 13.663], [-6.108, 3.617, 13.663], [-1.507, 0.866, 13.764], [-13.906, 0.866, 13.764], [-0.014, 3.48, 13.751], [-3.046, 3.56, 13.847], [-12.368, 3.564, 13.846], [-7.706, 2.683, 14.739], [-9.248, 5.432, 14.748], [-6.164, 5.431, 14.747], [-12.336, 5.406, 14.864], [-3.076, 5.405, 14.863], [-10.795, 2.653, 14.849], [-4.618, 2.651, 14.849], [-0.014, 5.365, 14.907], [-13.872, 2.623, 14.977], [-1.542, 2.622, 14.979], [-7.706, 4.51, 15.91], [-9.222, 1.777, 15.948], [-6.19, 1.775, 15.948], [-10.758, 4.496, 15.999], [-4.656, 4.495, 16.0], [-12.301, 1.739, 16.084], [-3.113, 1.737, 16.085], [-1.549, 4.467, 16.045], [-13.865, 4.468, 16.045], [-0.014, 1.738, 16.124], [-9.154, 3.58, 17.984], [-7.704, 0.825, 17.98], [-12.271, 3.639, 18.025], [-10.685, 0.792, 18.004], [-0.016, 3.666, 18.05], [-13.851, 0.725, 18.044], [-3.145, 3.641, 18.026], [-1.564, 0.728, 18.045], [-6.255, 3.575, 17.986], [-4.73, 0.789, 18.006], [-7.703, 4.488, 20.043], [-6.178, 1.766, 20.026], [-10.757, 4.48, 20.026], [-9.228, 1.765, 20.022], [-13.846, 4.472, 20.049], [-12.303, 1.758, 19.99], [-1.561, 4.473, 20.051], [-0.011, 1.756, 19.998], [-4.651, 4.482, 20.031], [-3.105, 1.76, 19.993], [-7.703, 2.671, 21.13], [-6.172, 5.394, 21.133], [-10.773, 2.663, 21.109], [-9.234, 5.393, 21.128], [-13.849, 2.651, 21.107], [-12.303, 5.39, 21.118], [-1.557, 2.654, 21.108], [-0.009, 5.39, 21.127], [-4.635, 2.664, 21.114], [-3.105, 5.393, 21.12], [-9.242, 3.575, 22.4], [-7.702, 0.857, 22.408], [-12.312, 3.573, 22.397], [-10.78, 0.855, 22.395], [-0.006, 3.572, 22.396], [-13.85, 0.856, 22.397], [-3.099, 3.575, 22.397], [-1.554, 0.859, 22.392], [-6.167, 3.578, 22.411], [-4.633, 0.858, 22.404], [-7.701, 4.483, 23.69], [-6.169, 1.757, 23.693], [-10.783, 4.481, 23.682], [-9.242, 1.756, 23.672], [-13.848, 4.485, 23.686], [-12.313, 1.754, 23.682], [-1.549, 4.486, 23.672], [-0.006, 1.76, 23.671], [-4.634, 4.489, 23.696], [-3.091, 1.763, 23.676], [-7.712, 2.67, 24.77], [-6.173, 5.395, 24.812], [-10.774, 2.668, 24.764], [-9.243, 5.383, 24.77], [-13.85, 2.673, 24.77], [-12.31, 5.392, 24.801], [-1.547, 2.679, 24.755], [-0.01, 5.392, 24.774], [-4.631, 2.676, 24.777], [-3.083, 5.394, 24.779], [-9.251, 3.538, 26.81], [-7.817, 0.914, 26.803], [-12.273, 3.549, 26.79], [-10.678, 0.909, 26.802], [-0.003, 3.559, 26.773], [-13.892, 0.906, 26.777], [-3.093, 3.557, 26.775], [-1.547, 0.935, 26.768], [-6.218, 3.544, 26.793], [-4.589, 0.909, 26.78]]}, "structure_relaxed_in_r2scan": {"lattice_angstrom": [[0.0, 5.44, 0.0], [-15.386, 0.0, 0.0], [-5.395, 0.241, 44.824]], "species": ["Ti", "Ti", "Ti", "Ti", "Ti", "Ti", "Ti", "Ti", "Ti", "Ti", "C", "C", "C", "C", "C", "C", "C", "C", "C", "C", "Ti", "Ti", "Ti", "Ti", "Ti", "Ti", "Ti", "Ti", "Ti", "Ti", "Si", "Si", "Si", "Si", "Si", "Si", "Si", "Si", "Si", "Si", "Si", "Si", "Si", "Si", "Si", "Si", "Si", "Si", "Si", "Si", "Si", "Si", "Si", "Si", "Si", "Si", "Si", "Si", "Si", "Si", "Si", "Si", "Si", "Si", "Si", "Si", "Si", "Si", "Si", "Si", "Si", "Si", "Si", "Si", "Si", "Si", "Si", "Si", "Si", "Si", "Si", "Si", "Si", "Si", "Si", "Si", "Si", "Si", "Si", "Si", "Si", "Si", "Si", "Si", "Si", "Si", "Si", "Si", "Si", "Si", "Si", "Si", "Si", "Si", "Si", "Si", "Si", "Si", "Si", "Si", "Si", "Si", "Si", "Si", "Si", "Si", "Si", "Si", "Si", "Si", "Si", "Si", "Si", "Si", "Si", "Si", "Si", "Si", "Si", "Si", "Si", "Si", "Si", "Si", "Ti", "Ti", "Ti", "Ti", "Ti", "Ti", "Ti", "Ti", "Ti", "Ti", "C", "C", "C", "C", "C", "C", "C", "C", "C", "C", "Ti", "Ti", "Ti", "Ti", "Ti", "Ti", "Ti", "Ti", "Ti", "Ti", "Si", "Si", "Si", "Si", "Si", "Si", "Si", "Si", "Si", "Si", "Ti", "Ti", "Ti", "Ti", "Ti", "Ti", "Ti", "Ti", "Ti", "Ti", "C", "C", "C", "C", "C", "C", "C", "C", "C", "C", "Ti", "Ti", "Ti", "Ti", "Ti", "Ti", "Ti", "Ti", "Ti", "Ti", "C", "C", "C", "C", "C", "C", "C", "C", "C", "C", "Ti", "Ti", "Ti", "Ti", "Ti", "Ti", "Ti", "Ti", "Ti", "Ti", "Si", "Si", "Si", "Si", "Si", "Si", "Si", "Si", "Si", "Si"], "cartesian_positions_angstrom": [[-10.006, 5.176, -16.048], [-13.07, 5.175, -16.047], [-14.616, 2.42, -16.047], [-8.461, 2.42, -16.047], [-11.538, 2.441, -16.044], [-0.79, 5.143, -16.024], [-6.901, 5.142, -16.024], [-2.321, 2.388, -15.989], [-5.371, 2.388, -15.989], [-3.846, 5.116, -15.95], [-14.61, 4.266, -14.93], [-8.467, 4.266, -14.93], [-11.538, 4.255, -14.912], [-10.014, 1.548, -14.906], [-13.063, 1.549, -14.905], [-2.304, 4.216, -14.821], [-5.388, 4.216, -14.821], [-0.756, 1.48, -14.841], [-6.935, 1.479, -14.842], [-3.846, 1.461, -14.781], [-0.733, 3.307, -13.813], [-6.958, 3.306, -13.814], [-9.984, 3.386, -13.772], [-13.093, 3.385, -13.772], [-14.58, 0.602, -13.744], [-8.496, 0.602, -13.745], [-3.846, 3.251, -13.691], [-11.539, 0.626, -13.718], [-5.416, 0.593, -13.646], [-2.276, 0.593, -13.646], [-0.23, 4.545, -11.756], [-7.464, 4.544, -11.756], [-10.309, 1.968, -11.679], [-12.771, 1.967, -11.679], [-11.539, 4.09, -11.665], [-5.657, 2.814, -11.645], [-2.036, 2.814, -11.645], [-3.846, 4.493, -11.536], [-0.048, 0.058, -9.638], [-7.645, 0.058, -9.639], [-1.924, 1.516, -9.645], [-5.769, 1.516, -9.645], [-9.679, 1.216, -9.573], [-13.4, 1.216, -9.573], [-11.539, 5.208, -9.551], [-3.846, 0.17, -9.528], [-13.481, 2.67, -7.709], [-9.597, 2.67, -7.709], [-15.386, 4.094, -7.724], [-7.693, 4.094, -7.724], [-3.847, 4.154, -7.671], [-1.934, 2.786, -7.678], [-5.759, 2.786, -7.678], [-11.539, 3.961, -7.618], [-13.476, 1.343, -5.767], [-9.602, 1.343, -5.767], [-5.776, 1.378, -5.78], [-1.918, 1.378, -5.78], [-11.539, -0.011, -5.772], [-7.689, -0.007, -5.777], [-3.847, 0.036, -5.743], [-0.004, -0.008, -5.777], [-11.539, 4.08, -3.846], [-7.693, 4.08, -3.846], [-3.846, 4.08, -3.846], [0.0, 4.08, -3.846], [-9.616, 2.72, -3.846], [-5.77, 2.72, -3.846], [-1.923, 2.72, -3.846], [-13.462, 2.72, -3.846], [-9.616, 1.36, -1.923], [-5.77, 1.36, -1.923], [-1.923, 1.36, -1.923], [-13.462, 1.36, -1.923], [-7.693, 0.0, -1.923], [-3.846, 0.0, -1.923], [0.0, 0.0, -1.923], [-11.539, 0.0, -1.923], [-7.693, 4.08, 0.0], [-3.846, 4.08, 0.0], [0.0, 4.08, 0.0], [-11.539, 4.08, 0.0], [-5.77, 2.72, 0.0], [-1.923, 2.72, 0.0], [-13.462, 2.72, 0.0], [-9.616, 2.72, 0.0], [-5.77, 1.36, 1.923], [-1.923, 1.36, 1.923], [-13.462, 1.36, 1.923], [-9.616, 1.36, 1.923], [-3.846, 0.0, 1.923], [0.0, 0.0, 1.923], [-11.539, 0.0, 1.923], [-7.693, 0.0, 1.923], [-3.846, 4.08, 3.846], [0.0, 4.08, 3.846], [-11.539, 4.08, 3.846], [-7.693, 4.08, 3.846], [-1.923, 2.72, 3.846], [-13.462, 2.72, 3.846], [-9.616, 2.72, 3.846], [-5.77, 2.72, 3.846], [-1.921, 1.372, 5.791], [-13.466, 1.371, 5.79], [-9.624, 1.351, 5.754], [-5.762, 1.352, 5.755], [-0.001, 0.006, 5.771], [-11.548, 0.002, 5.774], [-7.694, 0.002, 5.765], [-3.84, 0.001, 5.775], [-7.695, 4.038, 7.654], [-5.763, 2.714, 7.664], [-9.627, 2.713, 7.664], [-15.387, 4.106, 7.709], [-11.545, 4.092, 7.708], [-3.842, 4.093, 7.711], [-13.457, 2.74, 7.725], [-1.932, 2.739, 7.728], [-9.584, 1.278, 9.522], [-5.807, 1.28, 9.523], [-0.002, 0.137, 9.561], [-7.695, 5.321, 9.609], [-3.861, 5.43, 9.665], [-11.529, 5.427, 9.663], [-13.43, 1.442, 9.704], [-1.958, 1.445, 9.712], [-15.374, 4.485, 11.571], [-9.552, 2.398, 11.534], [-5.839, 2.401, 11.535], [-7.697, 4.036, 11.603], [-11.306, 4.174, 11.654], [-4.087, 4.18, 11.656], [-13.498, 2.722, 11.714], [-1.889, 2.731, 11.721], [-7.701, 0.87, 13.612], [-10.809, 0.836, 13.683], [-4.593, 0.835, 13.684], [-9.294, 3.626, 13.684], [-6.108, 3.625, 13.685], [-1.515, 0.857, 13.773], [-13.892, 0.856, 13.77], [-0.011, 3.478, 13.774], [-3.03, 3.552, 13.844], [-12.374, 3.554, 13.841], [-7.702, 2.684, 14.752], [-9.246, 5.428, 14.771], [-6.157, 5.427, 14.772], [-12.342, 5.39, 14.862], [-3.062, 5.389, 14.865], [-10.792, 2.662, 14.842], [-4.612, 2.662, 14.845], [-0.01, 5.352, 14.91], [-13.867, 2.619, 14.971], [-1.538, 2.618, 14.974], [-7.702, 4.502, 15.938], [-9.224, 1.777, 15.944], [-6.18, 1.776, 15.943], [-10.763, 4.492, 16.002], [-4.641, 4.492, 16.004], [-12.296, 1.733, 16.049], [-3.108, 1.732, 16.053], [-1.545, 4.465, 16.067], [-13.859, 4.465, 16.065], [-0.008, 1.726, 16.092], [-9.213, 3.553, 18.004], [-7.697, 0.855, 17.995], [-12.259, 3.563, 18.039], [-10.724, 0.852, 18.022], [-0.01, 3.574, 18.061], [-13.837, 0.806, 18.06], [-3.146, 3.563, 18.041], [-1.565, 0.81, 18.061], [-6.192, 3.554, 18.005], [-4.688, 0.851, 18.024], [-7.702, 4.482, 20.026], [-6.173, 1.763, 20.035], [-10.767, 4.477, 20.029], [-9.231, 1.761, 20.031], [-13.847, 4.471, 20.04], [-12.303, 1.752, 20.031], [-1.557, 4.471, 20.04], [-0.009, 1.749, 20.037], [-4.639, 4.478, 20.032], [-3.103, 1.753, 20.032], [-7.703, 2.67, 21.136], [-6.171, 5.388, 21.134], [-10.77, 2.664, 21.133], [-9.234, 5.387, 21.13], [-13.849, 2.659, 21.13], [-12.308, 5.382, 21.133], [-1.554, 2.659, 21.13], [-0.008, 5.38, 21.135], [-4.635, 2.667, 21.137], [-3.097, 5.384, 21.134], [-9.239, 3.569, 22.406], [-7.703, 0.851, 22.409], [-12.311, 3.567, 22.408], [-10.774, 0.848, 22.406], [-0.007, 3.569, 22.408], [-13.848, 0.849, 22.409], [-3.094, 3.569, 22.407], [-1.552, 0.85, 22.406], [-6.168, 3.571, 22.411], [-4.634, 0.851, 22.41], [-7.705, 4.472, 23.682], [-6.17, 1.754, 23.689], [-10.775, 4.47, 23.68], [-9.24, 1.75, 23.683], [-13.849, 4.474, 23.688], [-12.312, 1.752, 23.685], [-1.549, 4.478, 23.677], [-0.006, 1.757, 23.683], [-4.634, 4.477, 23.691], [-3.092, 1.758, 23.685], [-7.709, 2.66, 24.786], [-6.176, 5.383, 24.79], [-10.773, 2.658, 24.783], [-9.242, 5.375, 24.779], [-13.849, 2.664, 24.786], [-12.306, 5.381, 24.787], [-1.548, 2.668, 24.774], [-0.007, 5.387, 24.776], [-4.632, 2.665, 24.789], [-3.089, 5.387, 24.776], [-9.24, 3.588, 26.806], [-7.742, 0.845, 26.802], [-12.267, 3.556, 26.788], [-10.745, 0.846, 26.8], [-0.026, 3.6, 26.772], [-13.826, 0.876, 26.776], [-3.067, 3.599, 26.773], [-1.549, 0.856, 26.767], [-6.216, 3.559, 26.79], [-4.651, 0.876, 26.777]]}}], "notes_on_the_results": {"notes": ["the search could add or remove atoms at the chemical potentials given, as if from a reservoir, and the interface energy includes what that gained; had the two crystals been their only source, with pure elements left over, the same cells would give 1.82 J/m², or less if those elements reacted in turn"]}, "run_times": ["structure search with the learned potential PET-MAD, 3 runs (186 to 251 atoms): 645 to 871 s each on 16 vCPUs (Intel Xeon).", "r²SCAN relaxation in our DFT code (234 atoms): 1,699 s on 16 vCPUs (AMD EPYC).", "r²SCAN single point in our DFT code (234 atoms): 795 s on 60 vCPUs (AMD EPYC)."]}